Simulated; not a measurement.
{"formula": "In2SbAs", "space_group": "I-42d", "property": "electric field gradients and quadrupole couplings", "method": {"name": "r²SCAN+rVV10", "program": "dft", "known_error": "In our tests on 74 crystals, 83 quadrupole couplings of various elements lay typically 10% from the measured ones, and within 25% four times in five, though small ones can be far off."}, "notes": ["The gradients are for atoms at rest. Vzz is the tensor's principal value of largest size. A coupling is the size of eQVzz/h, for the isotope's tabulated quadrupole moment Q (Stone, IAEA, INDC(NDS)-0833, 2021).", "Spin–orbit coupling is left out, which can move the gradients at and beside In and Sb. In our tests it moved some heavy elements' by next to nothing, and Bi's in Bi₂Se₃ by over half."], "caution": "The crystal's structure or ground state is in some doubt; see the notes after the results.", "values": {"sites": {"In": {"Vzz_1e21_V_per_m2": -0.91, "asymmetry": 0.47, "isotope": "115In", "quadrupole_coupling_size_MHz": 16.9, "highest_NQR_line_MHz": 2.77}, "Sb": {"Vzz_1e21_V_per_m2": -1.33, "asymmetry": 0.0, "isotope": "121Sb", "quadrupole_coupling_size_MHz": 17.5, "highest_NQR_line_MHz": 5.25}, "As": {"Vzz_1e21_V_per_m2": 1.06, "asymmetry": 0.0, "Vzz_axis": "along c", "isotope": "75As", "quadrupole_coupling_size_MHz": 8.0, "highest_NQR_line_MHz": 4.0}}}, "structure": {"cell": {"a": 6.307, "c": 12.569}, "sites": [["In", "8d", 0.2728, 0.25, 0.125], ["Sb", "4a", 0, 0, 0], ["As", "4b", 0, 0, 0.5]], "relaxed_in": "r²SCAN+rVV10", "starting_structure": "a calculated one from the Alexandria database"}, "ground_state": {"method": "r²SCAN+rVV10", "program": "dft", "energy_above_hull_meV_per_atom": 9, "magnetic_order": "none"}, "notes_on_the_results": {"notes": ["By Löwdin's projections, As's p orbital along the axis of Vzz holds 1.23 electrons, and the two across it 1.25 each on average. These counts move charge from anions to cations, so they compare only between sites with like neighbours, and to about 0.03 electron. In our tests an imbalance of under 0.2 electron followed the gradient poorly.", "The remaining notes are on the crystal's structure and ground state.", "In r²SCAN+rVV10, a gap as narrow as this crystal's is often half the real one, or less."]}, "run_times": {"this_property": ["r²SCAN+rVV10 single point with electric field gradients, 2 runs (8 atoms): 14 s (800 k-points) and 20 s (1,600 k-points) on 16 vCPUs (AMD EPYC).", "r²SCAN+rVV10 single point (8 atoms, 392 k-points): 42 s on 4 vCPUs (AMD EPYC).", "Together these used 12 vCPU-minutes."]}}